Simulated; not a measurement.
{"formula": "SrAl2O4", "space_group": "P2_1", "property": "relaxed structure and ground state", "method": {"name": "PBEsol", "program": "dft", "in_general": "The crystal is relaxed with density functional theory in a plane-wave PAW code, using PBEsol, a GGA functional, with spin. DFT starts from a learned potential's guess (PET-MAD or PET-OMat) where that lies near the starting structure, and from the starting structure too where the guess goes far. A few collinear magnetic orders are tried wherever a moment survives, and the relaxation keeps the starting symmetry unless such an order lowers it. All this is at 0 K, for perfectly ordered crystals, without zero-point energy, spin–orbit coupling, a Hubbard U or long-range dispersion forces."}, "structure": {"cell": {"a": 5.162, "b": 8.793, "c": 8.421, "beta": 93.6}, "sites": [["Sr", "2a", 0.199, 0, 0.0309], ["Sr", "2a", 0.2518, 0.9925, 0.488], ["Al", "2a", 0.1986, 0.3224, 0.3204], ["Al", "2a", 0.2212, 0.324, 0.7092], ["Al", "2a", 0.2721, 0.6538, 0.2007], ["Al", "2a", 0.289, 0.6617, 0.8101], ["O", "2a", 0.0626, 0.1975, 0.8318], ["O", "2a", 0.0996, 0.829, 0.7956], ["O", "2a", 0.0974, 0.5093, 0.7328], ["O", "2a", 0.1128, 0.2727, 0.5137], ["O", "2a", 0.3459, 0.5023, 0.3314], ["O", "2a", 0.3585, 0.6036, 0.0088], ["O", "2a", 0.407, 0.1747, 0.2698], ["O", "2a", 0.4362, 0.823, 0.2644]], "relaxed_in": "PBEsol", "starting_structure": "a measured one from the Crystallography Open Database", "before_relaxation": {"space_group": "P2_1", "cell": {"a": 5.163, "b": 8.816, "c": 8.447, "beta": 93.42}, "sites": [["Sr", "2a", 0.202, 0, 0.0292], ["Sr", "2a", 0.2507, 0.9929, 0.4905], ["Al", "2a", 0.2025, 0.3222, 0.3191], ["Al", "2a", 0.2236, 0.3244, 0.7087], ["Al", "2a", 0.2713, 0.6535, 0.2003], ["Al", "2a", 0.2842, 0.6615, 0.8105], ["O", "2a", 0.064, 0.1959, 0.826], ["O", "2a", 0.094, 0.8239, 0.794], ["O", "2a", 0.102, 0.5089, 0.735], ["O", "2a", 0.124, 0.2739, 0.513], ["O", "2a", 0.345, 0.4999, 0.327], ["O", "2a", 0.349, 0.6049, 0.01], ["O", "2a", 0.411, 0.1769, 0.264], ["O", "2a", 0.436, 0.8189, 0.265]]}}, "values": {"volume_Å3_per_atom": 13.62, "density_g_per_cm3": 3.58, "formation_energy_eV_per_atom": -3.083, "band_gap_eV": 4.2, "least_direct_gap_eV": 4.29, "magnetic_order": "none"}, "measured": ["Measured at an unlisted temperature: a = 5.163 Å, b = 8.816 Å, c = 8.447 Å and β = 93.42° (Zeitschrift für anorganische und allgemeine Chemie, 1981; COD 2002284). The relaxed volume is 0.6% smaller. In the measured cell, the relaxed fractional coordinates put every atom within 0.07 Å of its measured place."], "notes_on_the_results": {"notes": ["Relaxed SrAl₂O₄: space group P2_1, 28 atoms in the primitive cell, 13.62 Å³ per atom, 3.58 g/cm³", "Neighbours: Sr1 has 8 O at 2.49 to 3.23 Å and 4 Al at 3.22 to 3.37 Å [2 more O at 3.59 to 3.63 Å]. Sr2 has 7 O (6 at 2.50 to 2.70 and 1 at 3.11 Å) [2 more O at 3.53 to 3.60 Å]. Al1, Al2, Al3 and Al4 have 4 O at 1.75 to 1.78 Å [AlO₄ tetrahedron, angles 102 to 116°]. O1, O2 and O6 have 2 Al at 1.75 to 1.77 Å (118 to 139° apart) and 2 Sr (1 at 2.49 to 2.51 and 1 at 3.02 to 3.23 Å). O3, O4, O7 and O8 have 2 Al at 1.75 to 1.78 Å (120 to 136° apart) and 2 Sr at 2.51 to 2.74 Å. O5 has 2 Al at 1.75 and 1.76 Å (125° apart) and 1 Sr at 2.50 Å. The shortest Al–Al distance is 3.03 Å and Sr–Sr 3.84 Å.", "Formation energy: −3.083 eV per atom, from fcc Sr (space group Fm-3m), fcc Al (space group Fm-3m) and O₂ molecules.", "Magnetism: no moments survive from a start with parallel spins.", "Band gap (PBEsol): 4.20 eV, indirect, from the zone-boundary point k = (0.5, 0, 0) to Γ. The least direct gap is 4.29 eV, at Γ. Here k is in the reciprocal axes of the conventional cell."]}, "run_times": {"this_calculation": ["The learned potential PET-MAD, first guess at the structure, which DFT may not use (28 atoms): 14 s on 4 vCPUs (Intel Xeon).", "PBEsol single point (28 atoms, 24 k-points, spin-polarised): 16 s on 4 vCPUs (AMD EPYC).", "PBEsol single point (28 atoms, 108 k-points): 17 s on 16 vCPUs (AMD EPYC).", "PBEsol relaxation (28 atoms, 24 k-points, 5 steps): 9 s on 16 vCPUs (Intel Xeon).", "PBEsol single point with band energies (28 atoms, 24 k-points, bands at 66 k-points): 15 s on 16 vCPUs (Intel Xeon).", "PBEsol single point with band energies, 2 runs (28 atoms, 24 k-points): 16 s (bands at 10 k-points) and 20 s (bands at 20 k-points) on 4 vCPUs (AMD EPYC).", "Together these used 15 vCPU-minutes."]}}